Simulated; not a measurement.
{"film": "amorphous InGaZnO₄", "defect": "one added H", "method": "Plane-wave PAW DFT in VASP 6.6.1, with the potentials In_d, Ga_d_GW, Zn, O and H, at 450 eV, in a periodic amorphous cell of about 72 metal atoms, made self-consistent at the one k-point (¼, ¼, ¼). Each run begins with a rough one in PBEsol, which in a charged cell gives a BRMIX warning, as it starts from neutral atoms. Every run is a single point at a structure that r²SCAN relaxed in our DFT code, in a cell that a learned potential had quenched. A defect's structure is a minimum from a search about one site. It needn't be the lowest there, nor its charge the stable one. The cell has one defect for about 100 O, and a uniform background cancels any charge. Its O are matched to the perfect film's by the least movement, which also names any vacant site, and a distance from the defect is from the nearest of that site and its H. r²SCAN and LAK are meta-GGAs, and HSE06 is a screened hybrid. A hyperfine coupling, as ESR or ENDOR sees it, is between the cell's one unpaired electron and a nucleus, with the atoms at rest, scalar relativity and no spin–orbit coupling. It has an isotropic (Fermi contact) part and a dipolar one, and its principal values include both. The core's polarisation is included for O, and left out for the metals. The nuclear g-factors are 5.586 for ¹H, −0.758 for ¹⁷O, 1.231 for ¹¹⁵In, 1.344 for ⁶⁹Ga and 0.350 for ⁶⁷Zn, from PySCF's table. An atom's spin is that within its own sphere, so the atoms' spins add up to less than one, and H's small sphere holds only about 37% of a neutral H atom's. The spread is the share of the atoms over which the spin lies, by the participation ratio of their spins' sizes. The pattern's standard deviation is that in field of all the ESR lines together, resolved splittings included, from the couplings of all the cell's In, Ga and H, taken as those isotopes, over all directions, at a g of 2 and in a much greater field. It isn't one line's width, and where one nucleus gives most of it, ESR may see separate lines. In, Ga and Zn count as bonded to O within 2.65, 2.35 and 2.5 Å, and to H within 2.45, 2.2 and 2.25, and H to O within 1.3.", "film's_making": "The film is modelled by 8 cubic, periodic and stoichiometric cells of 168 atoms, with no surface and no hydrogen of their own. A learned potential cooled each from a melt, at 10 K/ps from 1,900 to 700 K, at no pressure. r²SCAN relaxed the cells to zero pressure, though a cube keeps a shear stress of about 1 GPa, and aged them: it put a vacancy (neutral, and +2) or a proton at each O, or a hydride beside each metal atom, relaxed, undid that and relaxed again, and kept any form that was over 0.04 eV lower with no O–O or metal–metal bond. A wider search can still find lower ones. A sputtered or ALD film isn't made so, and its structure may differ.", "known_errors": "Such a form is almost never the stable one, and many sites have none. In eight small radicals in r²SCAN, each element's largest principal values were on average within 3% of those of PySCF with all electrons. In another, whose spin lies in a p orbital of O, r²SCAN's isotropic part there was 50% too large, and HSE06's 4%. At a Zn with spin in its d shell, the core's term that is left out can exceed the isotropic coupling. In six defects' cells in r²SCAN, four k-points moved the largest isotropic coupling by at most 3%, though in three the gap closed, so a larger cell, which wasn't tried, might not hold the electron so. LAK's and HSE06's values are at r²SCAN's structure, and would differ at their own. No second code has repeated a film.", "lab_check": "Against the largest principal values at ten nuclei, of interstitial Zn in ZnSe, H in CaF₂, muonium in MgO and the radicals ZnH, GaO and InO, HSE06's median miss was 5%, with eight within 30%, which passes our bars of 15% and three quarters. r²SCAN's was 5%, and LAK's 6%. But the only Ga and In among them, in GaO and InO, were 46 and 68% too small in HSE06, 30 and 44% in r²SCAN, and 10 and 12% in LAK. We found no measured coupling of a vacancy, or in a film.", "series": "Hyperfine couplings: added H atoms in amorphous InGaZnO₄", "cell": {"name": "cell 6, site 132", "atoms_with_no_defect": "In24 Ga24 Zn24 O96", "side_Å": 12.75, "film's_density_g/cm³": 5.84}, "charge": "0", "hydrogen_is": "H on metal", "electrons": "one fewer than O²⁻, OH⁻, H⁻ and H₂ need, as with a neutral H atom or a hole on O", "energy_over_the_mean_of_the_two_neighbouring_charges'_forms_(at_−1,_the_one_that_was_searched_as_H⁻_on_metal)_in_HSE06_in_dft,_which_is_positive_if_this_form_is_never_the_stable_one_eV": 2.23, "spin's_spread": {"r²SCAN": 0.045, "LAK": 0.046, "HSE06": 0.039}, "atom_with_the_most_spin_in_its_sphere": {"r²SCAN": "H 168", "LAK": "H 168", "HSE06": "H 168"}, "nuclei,_which_are_any_H_and_the_atoms_with_the_most_spin_or_contact_density": [{"nucleus": "¹H of atom 168", "neighbours_(and_how_many_O_each_metal_has)": "Zn at 1.73 Å (4 O), Zn at 1.76 Å (4 O), In at 2.35 Å (5 O); nearest O at 2.26 and 2.33 Å", "spin_in_s,_p_and_d": {"r²SCAN": "0.185 0.001 0.000", "LAK": "0.184 0.000 0.000", "HSE06": "0.214 0.000 0.000"}, "isotropic_coupling_MHz": {"HSE06": 822}, "principal_values_MHz": {"HSE06": [819, 823, 824]}}, {"nucleus": "¹⁷O of atom 154", "neighbours_(and_how_many_O_each_metal_has)": "Zn at 1.96 Å (4 O), In at 2.15 Å (5 O), In at 2.16 Å (5 O), Zn at 2.36 Å (6 O); H at 2.26 Å", "from_the_defect_Å": 2.26, "in_the_perfect_film": "Zn at 1.89 Å (4 O), In at 2.10 Å (5 O), In at 2.12 Å (5 O)", "moved_from_there_Å": 0.23, "spin_in_s,_p_and_d": {"r²SCAN": "0.005 0.159 0.000", "LAK": "0.006 0.169 0.000", "HSE06": "0.005 0.170 0.000"}, "isotropic_coupling_MHz": {"HSE06": -32}, "principal_values_MHz": {"HSE06": [0, 0, -97]}}, {"nucleus": "¹⁷O of atom 133", "neighbours_(and_how_many_O_each_metal_has)": "Zn at 1.92 Å (4 O), In at 2.06 Å (5 O), In at 2.18 Å (6 O)", "from_the_defect_Å": 2.48, "in_the_perfect_film": "Zn at 1.89 Å (4 O), In at 2.05 Å (5 O), In at 2.19 Å (6 O)", "moved_from_there_Å": 0.04, "spin_in_s,_p_and_d": {"r²SCAN": "0.003 0.097 0.000", "LAK": "0.003 0.100 0.000", "HSE06": "0.003 0.096 0.000"}, "isotropic_coupling_MHz": {"HSE06": -15.3}, "principal_values_MHz": {"HSE06": [3.0, 3.6, -52.4]}}, {"nucleus": "⁶⁷Zn of atom 63", "neighbours": "O at 1.92, 1.99, 2.01 and 2.01 Å; H at 1.76 Å; nearest metal Zn at 2.79 Å", "from_the_defect_Å": 1.76, "in_the_perfect_film": "O at 1.89, 1.95, 1.99 and 1.99 Å; nearest metal Zn at 2.93 Å", "moved_from_there_Å": 0.05, "spin_in_s,_p_and_d": {"r²SCAN": "-0.010 -0.003 0.069", "LAK": "-0.010 -0.005 0.073", "HSE06": "-0.010 -0.002 0.059"}, "isotropic_coupling_MHz": {"HSE06": -46.5}, "principal_values_MHz": {"HSE06": [-31.3, -50.2, -57.9]}}, {"nucleus": "⁶⁷Zn of atom 70", "neighbours": "O at 1.96, 1.97, 1.97 and 2.08 Å; H at 1.73 Å; nearest metal Zn at 2.79 Å", "from_the_defect_Å": 1.73, "in_the_perfect_film": "O at 1.89, 1.95, 1.99 and 2.01 Å; nearest metal Zn at 2.80 Å", "moved_from_there_Å": 0.11, "spin_in_s,_p_and_d": {"r²SCAN": "-0.008 0.000 0.064", "LAK": "-0.009 -0.002 0.067", "HSE06": "-0.009 0.001 0.056"}, "isotropic_coupling_MHz": {"HSE06": -42.8}, "principal_values_MHz": {"HSE06": [-30.2, -42.2, -56.2]}}, {"nucleus": "¹¹⁵In of atom 20", "neighbours": "O at 2.06, 2.08, 2.16, 2.28 and 2.38 Å; H at 2.35 Å; nearest metal Zn at 3.18 Å", "from_the_defect_Å": 2.35, "in_the_perfect_film": "O at 2.05, 2.08, 2.10, 2.27 and 2.42 Å; nearest metal Zn at 3.21 Å", "moved_from_there_Å": 0.03, "spin_in_s,_p_and_d": {"r²SCAN": "-0.004 -0.005 0.000", "LAK": "-0.005 -0.007 -0.001", "HSE06": "-0.006 -0.006 0.000"}, "isotropic_coupling_MHz": {"HSE06": -145}, "principal_values_MHz": {"HSE06": [-140, -145, -148]}}, {"nucleus": "¹¹⁵In of atom 23", "neighbours": "O at 2.05, 2.11, 2.15, 2.15 and 2.26 Å; nearest metal Zn at 3.02 Å", "from_the_defect_Å": 3.24, "in_the_perfect_film": "O at 2.05, 2.11, 2.12, 2.14 and 2.27 Å; nearest metal Zn at 3.02 Å", "moved_from_there_Å": 0.03, "spin_in_s,_p_and_d": {"r²SCAN": "-0.001 -0.002 0.000", "LAK": "-0.002 -0.002 0.000", "HSE06": "-0.002 -0.002 0.000"}, "isotropic_coupling_MHz": {"HSE06": -36.7}, "principal_values_MHz": {"HSE06": [-35.4, -36.0, -38.6]}}], "ESR_pattern's_standard_deviation_mT": {"whole": {"r²SCAN": 18.1, "LAK": 18.7, "HSE06": 21.6}, "without_the_nucleus_that_adds_most": {"r²SCAN": 12.6, "LAK": 13.6, "HSE06": 15.7}}, "run_times": ["r²SCAN single point with spin, and hyperfine couplings, in VASP (169 atoms): 2,039 s on 16 vCPUs (Intel Xeon).", "LAK single point with spin, and hyperfine couplings, in VASP (169 atoms): 2,273 s on 16 vCPUs (AMD EPYC).", "HSE06 single point with spin, and hyperfine couplings, in VASP (169 atoms): 5,830 s on 32 vCPUs (AMD EPYC)."]}